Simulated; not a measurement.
{"formula": "ErWB4", "space_group": "Pbam", "property": "Bader charges", "method": {"name": "r²SCAN, with Bader's analysis of the density", "program": "our DFT code", "known_error": "In our tests on ten compounds of lanthanides with 4f in the core, our DFT code's charge on the lanthanide was 0.03 to 0.08 e higher than VASP's, and no other element's differed by more."}, "notes": ["Sites are numbered by element in the order of the structure's list, and are given only where an element's atoms differ by 0.05 e or more.", "A Bader charge is not an oxidation state: in a salt it's usually smaller, and in an alloy it also counts how the atoms share the space.", "Our own script averages the atoms' charges, and gives any maximum of the density on a bond between two like atoms of a non-metal or metalloid to those atoms.", "The values leave out spin–orbit coupling.", "The remaining notes are on the crystal's structure and ground state.", "Er is calculated as trivalent, with its 4f electrons held in the core, so their moment and levels are left out. Its PAW file is pslibrary's, regenerated with an added f projector that was set by agreement with VASP.", "In an intermetallic compound, boride, carbide or silicide of a transition metal, the gap in r²SCAN can be too wide as well as too narrow.", "The ground state's values with spin–orbit coupling are our DFT code's without it, plus the changes that VASP finds in r²SCAN, since our DFT code can't add it with our PAW files that hold 4f electrons in the core."], "values": {"mean_charges_e": {"Er": 1.7, "W": 0.79, "B": -0.62}, "charges_of_unlike_sites_e": {"B1": -0.6, "B2": -0.68, "B3": -0.57, "B4": -0.64}, "mean_basin_volumes_Å3": {"Er": 13.1, "W": 13.6, "B": 8.9}}, "structure": {"cell": {"a": 5.998, "b": 11.586, "c": 3.599}, "sites": [["Er", "4g", 0.1277, 0.1492, 0], ["W", "4g", 0.1306, 0.4158, 0], ["B", "4h", 0.0233, 0.6938, 0.5], ["B", "4h", 0.1142, 0.5477, 0.5], ["B", "4h", 0.1331, 0.9682, 0.5], ["B", "4h", 0.2124, 0.8135, 0.5]], "relaxed_in": "r²SCAN", "starting_structure": "a calculated one from the Materials Project"}, "ground_state": {"method": "r²SCAN", "program": "our DFT code", "energy_above_hull_meV_per_atom": 0, "magnetic_order_without_4f_moments": "none"}, "run_times": {"this_property": ["Our DFT code, r²SCAN single point with Bader charges (24 atoms, 160 k-points): 58 s on 4 vCPUs (AMD EPYC)."]}}